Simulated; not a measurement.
{"formula": "SnVSe2", "space_group": "P-6m2", "property": "Mössbauer parameters", "of": {"nucleus": "119Sn"}, "method": {"name": "r²SCAN", "program": "dft", "known_error": "In our tests its isomer shifts missed 27 measured ones by 0.12 mm/s on average, and its splittings were typically a quarter off, and too large for tin(II)."}, "notes": ["The parameters are for atoms at rest. Velocities are for the γ ray of 23.87 keV. The splitting has the sign of eQVzz, for the excited level's tabulated quadrupole moment Q of −132 mb (Stone, IAEA, INDC(NDS)-0833, 2021).", "The hyperfine field rests on the calculated magnetic order, leaves out its orbital and dipolar parts, and isn't given as a value. At Sb in Pd₂MnSb it was 15% too large (Phys. Rev. C 13, OSTI 7362589).", "The isomer shift is against CaSnO₃ or SnO₂, from the density at the nucleus by a straight line that is fitted to the measured shifts of 27 sites. How well it ranks similar crystals hasn't been tested.", "Spin–orbit coupling is left out, which can move the gradients at and beside Sn. In our tests it moved some heavy elements' by next to nothing, and Bi's in Bi₂Se₃ by over half.", "The gradients are those of the magnetic state, whose order, uneven filling of the orbitals or slight distortion can give a site a gradient or an asymmetry that the structure's symmetry forbids.", "The remaining notes are on the crystal's structure and ground state.", "Without a U, r²SCAN can turn an insulating sulfide or selenide with moments into a metal, as r²SCAN did GaV₄S₈ in our tests, though most such metals had no gap in HSE06 either.", "r²SCAN can give a metal moments that are too large, or that the real one lacks, and can choose the wrong order."], "caution": "The crystal's structure or ground state is in some doubt; see the notes after the results.", "values": {"sites": {"Sn": {"isomer_shift_mm_per_s": 3.1, "quadrupole_splitting_mm_per_s": -1.06, "Vzz_1e21_V_per_m2": 12.8, "asymmetry": 0.09, "Vzz_axis": "along c (towards a neighbouring Se)", "contact_hyperfine_field_T": null}}}, "structure": {"cell": {"a": 3.409, "c": 8.969}, "sites": [["Sn", "1a", 0, 0, 0], ["V", "1d", "1/3", "2/3", 0.5], ["Se", "2g", 0, 0, 0.3284]], "relaxed_in": "r²SCAN", "starting_structure": "a calculated one from the Alexandria database"}, "ground_state": {"method": "r²SCAN", "program": "dft", "energy_above_hull_meV_per_atom": 134, "magnetic_order": "antiferromagnetic"}, "notes_on_the_results": {"notes": ["At Sn the calculation gives a contact hyperfine field of size 2.0 T.", "By Löwdin's projections, Sn's valence shell holds 1.74 s and 2.11 p electrons, of which the p orbital along the axis of Vzz holds 0.58 electrons, and the two across it 0.77 each on average. These counts move charge from anions to cations, so they compare only between sites with like neighbours, and to about 0.03 electron. In our tests an imbalance of under 0.2 electron followed the gradient poorly. In a few test crystals an s electron was worth about +3.6 mm/s of shift, and a p electron −0.4.", "The remaining notes are on the crystal's structure and ground state.", "In its magnetic order, a distortion strains the crystal by up to 0.9% and shifts atoms by up to 0.03 Å, which is averaged out in the structure that is given."]}, "run_times": {"this_property": ["r²SCAN single point with electric field gradients, 2 runs (8 atoms, spin-polarised): 97 s (1,040 k-points) and 2.6 min (2,160 k-points) on 16 vCPUs (AMD EPYC).", "r²SCAN single point (8 atoms, 1,600 k-points, spin-polarised): 2.2 min on 16 vCPUs (AMD EPYC).", "Together these used 1.7 vCPU-hours."]}}